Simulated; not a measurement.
{"formula": "BiO(NO3)", "space_group": "Pcca", "property": "large polarons", "method": {"name": "r²SCAN+rVV10, by Fröhlich's model and Feynman's solution of it, from the band masses, the Born charges and the vibrations at Γ, with the response to a field in r²SCAN", "program": "dft", "known_error": "In our tests on six simple semiconductors and halides, the electrons' coupling lay within 20% of the value that follows from measurements in five (listed by Devreese, arXiv:cond-mat/0004497) and was half of it in CuCl (whose measured phonon we took from memory), and holes, edges of d or f bands and compounds of Pb, Bi or Po weren't tested."}, "notes": ["Spin–orbit coupling is left out. Where an edge is made of the levels of Bi, other than s levels, it can change that carrier's mass severalfold, and the other values change with the mass.", "Masses are in electron masses, at the polar phonons' energy from each band edge, and α is the Fröhlich coupling. The model leaves out short-range forces, which can trap a carrier whatever its α.", "Here k is in the reciprocal vectors of the cell that is given.", "The remaining notes are on the crystal's structure and ground state.", "Without spin–orbit coupling, a wide gap in r²SCAN+rVV10 of an oxide of Bi is typically within about 10% of the measured edge of absorption.", "With spin–orbit coupling a gap in r²SCAN+rVV10 is usually too narrow, so it needn't be nearer the real one than the gap without."], "structure": {"cell": {"a": 5.63, "b": 9.223, "c": 5.646}, "sites": [["Bi", "4c", 0, 0.1321, 0.25], ["N", "4c", 0, 0.6366, 0.25], ["O", "4c", 0, 0.5067, 0.25], ["O", "4d", 0.25, 0, 0.0141], ["O", "8f", 0.1351, 0.2896, 0.8878]], "relaxed_in": "r²SCAN+rVV10", "starting_structure": "a guess, made by putting other elements into another crystal's structure, and relaxing or resizing it with learned potentials"}, "values": {"electron_frohlich_coupling": 4.69, "electron_polaron_binding_meV": 231, "electron_polaron_mass_m_e": null, "hole_frohlich_coupling": 7.07, "hole_polaron_binding_meV": null, "hole_polaron_mass_m_e": null, "mean_longitudinal_polar_phonon_meV": 46}, "ground_state": {"method": "r²SCAN+rVV10", "program": "dft", "energy_above_hull_meV_per_atom": 0, "magnetic_order": "none"}, "notes_on_the_results": {"notes": ["ε∞ is 4.52 and ε₀ is 29.7, and 1/ε∞ − 1/ε₀, as a mean over directions, is 0.184. The longitudinal polar modes that screen most lie between 19 and 152 meV. One mean stands for them only roughly.", "Electrons, at a point near k = (0.02, 0.5, 0.14): the conductivity mass is 1.6, and α uses ⟨√m⟩² = 1.9. Summed over the polar modes, α is 4.69, and with a mean phonon of 46 meV the length √(ħ/2mω) is 6.5 Å. The polaron is bound by 231 meV, and its mass is 6.2. With the band's anisotropy, the coupling adds to the polaron's mass, to first order, as α = 5.29 would in a round band. By direction and band, the masses run from about 1.0 to 4.2 or more, so one mass stands for them only roughly. The band is no ellipsoid, and by a rough estimate its warping could change the polaron's mass by over a fifth. So the polaron's mass counts as no value.", "Holes, at a point near k = (0.31, 0, 0): the conductivity mass is 4.8, and α uses ⟨√m⟩² = 4.5. Summed over the polar modes, α is 7.07, and with a mean phonon of 46 meV the length √(ħ/2mω) is 4.3 Å. The polaron is bound by 382 meV, and its mass is 97. With the band's anisotropy, the coupling adds to the polaron's mass, to first order, as α = 8.18 would in a round band. By direction and band, the masses run from about 2.3 to 12 or more, so one mass stands for them only roughly. The polaron's binding and mass count as no value, since so strongly coupled a carrier may well trap itself and hop, which a large polaron's model doesn't describe. Another valley at the zone-boundary point k = (0, 0.5, 0), 0.05 eV further from the gap, is left out.", "Each band within 0.12 eV of an edge is calculated out to 0.4 Å⁻¹ from it, and interpolated smoothly between the calculated directions. The conductivity mass is from the carriers' mean squared speed in those bands, by Boltzmann's weights. Their kT is set to two fifths of the phonons' energy, so that a parabolic band's current would be carried at that energy.", "For the coupling and the range of masses, a band is taken as a parabola in each direction, which understates α and the polaron's mass where it flattens further out. Where it doesn't reach the phonons' energy, the parabola is fitted where it comes nearest to that, and is rough. In the coupling, a split-off band counts by its Boltzmann factor at 300 K, or is left out if it's over 0.04 eV away and flat in some direction. A polaron's mass is the conductivity mass times the factor that Feynman's whole solution gives for the ellipsoid that best fits its band."]}, "run_times": {"this_property": ["r²SCAN+rVV10 finite-difference Γ-point phonons with their ground state (24 atoms, 36 k-points): 50 s on 16 vCPUs (AMD EPYC).", "r²SCAN DFPT permittivity and Born charges with their ground state (24 atoms, 36 k-points, further k-points of its own for the field's response): 15 s on 16 vCPUs (AMD EPYC).", "r²SCAN+rVV10 single point with band energies, 2 runs (24 atoms, 36 k-points): 10 s (bands at 99 k-points) and 16 s (bands at 197 k-points) on 16 vCPUs.", "r²SCAN+rVV10 single point with band energies, 4 runs (24 atoms, 36 k-points): from 12 s (bands at 1 k-point) to 16 s (bands at 4 k-points) on 4 vCPUs (Intel Xeon), summing to 56 s.", "Together these used 28 vCPU-minutes."]}}